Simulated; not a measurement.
{"formula": "BaEuCu2P2", "space_group": "P-3m1", "property": "magnetic ground state among collinear orders", "method": {"name": "r²SCAN", "program": "dft", "known_error": "On compounds whose moments are Eu's in our tests, it told rightly whether a magnet has a net moment or is an antiferromagnet in 40 of 65, gave a net moment to 25 of the 51 antiferromagnets, and gave moments to all 6 that have no magnetic order. Its competing phases and elements may have used any of our builds. Put on one zero, their energies agreed within 0.13 meV per atom in nine of ten, but about one magnetic run in fifty ended in another state."}, "notes": ["The moments are spins alone, and a site's is that within a sphere whose radius is about 0.4 of its atom's shortest bond.", "The polarisation is averaged over about 0.1 eV.", "Eu's filled 4f levels lie too high, and can add states of one spin at the Fermi level, so the polarisation may be far too large.", "r²SCAN puts Eu's filled 4f levels too high, which narrows the gap of a compound of divalent Eu or closes it, and its volume can be 5% too small.", "r²SCAN can choose the wrong magnetic order in a metal."], "caution": "Some of these results are doubtful; see the notes after them.", "values": {"magnetic_order": "ferromagnetic", "kind_of_order_is_decided_in_this_method": false, "net_moment_μB_per_formula_unit": 6.96, "magnetisation_T": 0.64, "site_moments_μB": {"Eu": 6.76, "P": -0.04}, "spin_polarisation_at_fermi_level_percent": 67, "list_of_orders": [{"order": "parallel spins", "energy_meV_per_magnetic_atom": 0}, {"order": "spins opposed in none of the Eu–Eu pairs at 4.10 Å, none at 7.11 Å and all at 8.75 Å", "energy_meV_per_magnetic_atom": 1.9}, {"order": "spins opposed in 1/3 of the Eu–Eu pairs at 4.10 Å, 2/3 at 7.11 Å and none at 8.75 Å", "energy_meV_per_magnetic_atom": 11.2}, {"order": "spins opposed in 2/3 of the Eu–Eu pairs at 4.10 Å, 2/3 at 7.11 Å and all at 8.75 Å", "energy_meV_per_magnetic_atom": 17.6}]}, "structure": {"cell": {"a": 4.104, "c": 8.752}, "sites": [["Ba", "1a", 0, 0, 0], ["Eu", "1b", 0, 0, 0.5], ["Cu", "2d", "1/3", "2/3", 0.2699], ["P", "2d", "1/3", "2/3", 0.7291]], "relaxed_in": "r²SCAN", "starting_structure": "a calculated one from the Open Quantum Materials Database"}, "ground_state": {"method": "r²SCAN", "program": "dft", "energy_above_hull_meV_per_atom": 2}, "notes_on_the_results": {"notes": ["By their coarse meshes of k-points, the list's energies can be several meV off.", "The magnetic order is undecided, since the lowest states are too close to rank with confidence. One of them has opposed spins and no net moment, and the values are for another.", "This is the lowest state found from six collinear starts. The list's distances and energies, per Eu, are from rougher runs with fewer k-points, on the structure relaxed from parallel spins. With the full k-points, and relaxed only where that promised a gain, the best other state lies 2.5 meV per Eu higher. The list leaves out further states, from +18.9 up."]}}